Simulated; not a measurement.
{"formula": "AgMg2InTe4", "space_group": "I-42m", "property": "spin–orbit splittings at the band edges", "method": {"name": "r²SCAN with spin–orbit coupling", "program": "dft", "known_error": "In our tests on 11 semiconductors with no atom heavier than tellurium, r²SCAN's split-off energies were typically 5% under the measured ones (in Carrier and Wei, arXiv:cond-mat/0403409), while its gaps are usually too narrow, and its spin splittings have had only one test against measurement (Sakano et al., arXiv:1205.3005)."}, "notes": ["The bands, and so the gap, were made self-consistent with spin–orbit coupling, with no atom moved.", "The remaining notes are on the crystal's structure and ground state.", "r²SCAN+rVV10 puts Cu's and Ag's filled d levels too high, so such a compound's gap is typically 0.6 to 1.1 eV too narrow, and can close.", "With spin–orbit coupling a gap in r²SCAN+rVV10 is usually too narrow, so it needn't be nearer the real one than the gap without."], "values": {"r²SCAN_gap_without_the_coupling_eV": 1.68, "r²SCAN_gap_with_the_coupling_eV": 1.47, "valence_top_at": "Γ", "conduction_bottom_at": "Γ", "valence_split_off_energy_eV": 0.65, "valence_spin_splitting_meV": 0, "conduction_spin_splitting_meV": 0, "conduction_spin_splitting_coefficient_α_eV_Å": 0.07}, "structure": {"cell": {"a": 6.483, "c": 12.724}, "sites": [["Ag", "2a", 0, 0, 0], ["Mg", "4d", 0, 0.5, 0.25], ["In", "2b", 0, 0, 0.5], ["Te", "8i", 0.2496, 0.2496, 0.1259]], "relaxed_in": "r²SCAN+rVV10", "starting_structure": "a calculated one from the Alexandria database"}, "ground_state": {"method": "r²SCAN+rVV10", "program": "dft", "energy_above_hull_meV_per_atom": 9, "magnetic_order": "none"}, "notes_on_the_results": {"notes": ["Without the coupling, the valence edge at Γ has three levels within 4.2 meV. With it, the second pair of levels there lies 1.4 meV lower than the first, and the third 655 meV lower. That fits one threefold level which the crystal field has split, with a split-off energy of 655 meV, though the levels' orbitals weren't examined.", "Without the coupling, the conduction edge isn't a threefold level that lies clear of the other bands, so it gets no split-off energy.", "Spins at the valence edge: the band's two branches lie within 1 meV of each other. At Γ the level is fourfold, or nearly, so no one Rashba coefficient describes it.", "Spins at the conduction edge: the band's two branches lie within 1 meV of each other. Near Γ they part by 2αk, with a linear coefficient α of 0.07 eV Å across [0 0 1] and next to nothing along it. The spins turn the opposite way to k as k goes round the point, in Dresselhaus's pattern. Their component along any one axis makes up at most 50% of their squared length, with each direction of k weighted by its splitting squared."]}, "run_times": {"this_property": ["r²SCAN single point, 2 runs (8 atoms): 10 s (147 k-points) and 14 s (32 k-points) on 4 vCPUs.", "r²SCAN single point with band energies, 2 runs (8 atoms, 32 k-points): 6 s (bands at 3 k-points) and 34 s (bands at 39 k-points) on 4 vCPUs.", "r²SCAN+SOC single point with band energies (8 atoms, 32 k-points, with a search for the band edges): 50 s on 16 vCPUs (AMD EPYC).", "Together these used 18 vCPU-minutes."]}}